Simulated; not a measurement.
{"formula": "FrHPo", "space_group": "Amm2", "property": "band gap", "method": {"name": "HSE06, without phonons or spin–orbit coupling, but for the values that name the coupling", "program": "dft", "known_error": "In our tests HSE06 closed several narrow gaps, of up to 0.3 eV, and an optical one of 0.75 eV. A zero can also be false where the real crystal has a lower symmetry."}, "notes": ["The calculation keeps the crystal's symmetry, so it could miss a gap that needs orbitals or charges to order, or atoms to pair.", "The remaining notes are on the crystal's structure and ground state.", "Nearly all the compounds of Fr and Po from which the hull is built are copies of like elements' compounds, so a missing competing phase is likelier than usual."], "values": {"band_gap_eV": 0.0, "band_gap_with_spin_orbit_eV": 0.0}, "structure": {"cell": {"a": 6.466, "b": 6.318, "c": 11.07}, "sites": [["Fr", "2a", 0, 0, 0], ["Fr", "2b", 0.5, 0, 0.3362], ["H", "4d", 0, 0.0596, 0.3004], ["Po", "4c", 0.2503, 0, 0.6682]], "relaxed_in": "r²SCAN+rVV10", "starting_structure": "a guess, made by putting other elements into another crystal's structure, with its cell estimated from like compounds, by learned potentials and a fit to DFT's volumes"}, "ground_state": {"method": "r²SCAN+rVV10", "program": "dft", "energy_above_hull_meV_per_atom": 14, "band_gap_eV": 0.0, "band_gap_with_spin_orbit_eV": 0.0, "magnetic_order": "none"}, "notes_on_the_results": {"notes": ["When HSE06 is made self-consistent with spin–orbit coupling, there is still no gap."]}, "run_times": {"this_property": ["HSE06 single point with band energies (6 atoms, 90 k-points, bands at 8 k-points): 27 s on 16 vCPUs (AMD EPYC).", "r²SCAN+SOC single point with band energies (6 atoms, 135 k-points, with a search for the band edges over many further k-points): 3.2 min on 16 vCPUs (Intel Xeon).", "HSE06+SOC single point with band energies (6 atoms, 90 k-points, bands at 3 k-points): 89 min on 32 vCPUs (AMD EPYC).", "r²SCAN single point, 2 runs (6 atoms): 5 s (48 k-points) and 22 s (448 k-points) on 4 vCPUs (AMD EPYC).", "r²SCAN single point with band energies (6 atoms, 200 k-points, bands at 186 k-points): 29 s on 16 vCPUs (Intel Xeon).", "Together these used 49 vCPU-hours."]}}